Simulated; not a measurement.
{"formula": "SnGeTe2", "space_group": "Pm", "property": "shifts of the vibrations at Γ with pressure", "method": {"name": "harmonic modes at Γ, from force constants by displacements in r²SCAN+rVV10, in cells with 1% less and more volume, with the shape and atoms relaxed", "program": "The DFT code, with our own scripts for the modes and their slopes", "known_error": "In our tests on 14 insulators without moments, half of 62 measured slopes, all under 10 cm⁻¹ per GPa, were met within 0.4, and nine in ten within 1.1."}, "notes": ["A Grüneisen parameter is −d ln ν/d ln V, and a slope is that times the frequency over the bulk modulus, both at zero pressure and 0 K.", "Under 50 cm⁻¹ neither a Grüneisen parameter nor a slope counts as a value, since a small error in the forces can change them much.", "In our tests, two codes' Grüneisen parameters differed by up to 0.15 for lines above 170 cm⁻¹, and mostly by up to 0.4 for those from 90 to 150, and none under 90 was compared. For a line near 90 cm⁻¹ that pressure softens fast, they were −5.9 and −4.4.", "Polar modes are taken at their transverse frequencies.", "The cell's angles change too, so the axes' changes needn't add up to the volume's.", "The values leave out spin–orbit coupling.", "The remaining notes are on the crystal's structure and ground state.", "With spin–orbit coupling a gap in r²SCAN+rVV10 is usually too narrow, so it needn't be nearer the real one than the gap without."], "caution": "The crystal's structure or ground state is in some doubt; see the notes after the results.", "values": {"highest_mode_slope_cm-1_per_GPa": -6.7, "highest_mode_gruneisen_parameter": -1.6, "least_gruneisen_parameter_of_modes_from_50_cm-1": -2.7, "modes": [{"frequency_cm-1": 44, "symmetry": "A″", "allowed_in": "Raman and infrared", "gruneisen_parameter": null, "slope_cm-1_per_GPa": null, "kinetic_energy_and_motion": "Te 47%, Sn 39%"}, {"frequency_cm-1": 45, "symmetry": "A′", "allowed_in": "Raman and infrared", "gruneisen_parameter": null, "slope_cm-1_per_GPa": null, "kinetic_energy_and_motion": "Te 49%, Sn 39%"}, {"frequency_cm-1": 59, "symmetry": "A′", "allowed_in": "Raman and infrared", "gruneisen_parameter": -0.1, "slope_cm-1_per_GPa": -0.1, "kinetic_energy_and_motion": "Sn 50%, Te 40%"}, {"frequency_cm-1": 80, "symmetry": "A″", "allowed_in": "Raman and infrared", "gruneisen_parameter": -2.7, "slope_cm-1_per_GPa": -6.4, "kinetic_energy_and_motion": "Ge 70%, Te 30%; stretches Ge–Te"}, {"frequency_cm-1": 80, "symmetry": "A′", "allowed_in": "Raman and infrared", "gruneisen_parameter": 2.7, "slope_cm-1_per_GPa": 6.4, "kinetic_energy_and_motion": "Te 67%, Sn 27%"}, {"frequency_cm-1": 93, "symmetry": "A″", "allowed_in": "Raman and infrared", "gruneisen_parameter": 2.0, "slope_cm-1_per_GPa": 5.5, "kinetic_energy_and_motion": "Te 66%, Sn 34%"}, {"frequency_cm-1": 108, "symmetry": "A′", "allowed_in": "Raman and infrared", "gruneisen_parameter": 1.6, "slope_cm-1_per_GPa": 5.1, "kinetic_energy_and_motion": "Te 72%, Sn 27%"}, {"frequency_cm-1": 116, "symmetry": "A′", "allowed_in": "Raman and infrared", "gruneisen_parameter": -1.9, "slope_cm-1_per_GPa": -6.5, "kinetic_energy_and_motion": "Ge 71%, Te 26%; stretches Ge–Te"}, {"frequency_cm-1": 139, "symmetry": "A′", "allowed_in": "Raman and infrared", "gruneisen_parameter": -1.6, "slope_cm-1_per_GPa": -6.7, "kinetic_energy_and_motion": "Ge 68%, Te 32%; stretches Ge–Te"}], "bulk_modulus_GPa": 34, "percent_change_of_axes_for_1_percent_of_volume": {"a": 0.48, "b": 0.19, "c": 0.35}}, "structure": {"cell": {"a": 4.478, "b": 4.32, "c": 6.234, "beta": 92.43}, "sites": [["Sn", "1a", 0, 0, 0], ["Ge", "1b", 0.4589, 0.5, 0.5198], ["Te", "1a", 0.0429, 0, 0.4858], ["Te", "1b", 0.5253, 0.5, 0.9706]], "relaxed_in": "r²SCAN+rVV10", "starting_structure": "an ordered model of a disordered alloy, made by putting other elements into a structure from the Materials Project or the Crystallography Open Database and relaxing it with the learned potential PET-OMat"}, "ground_state": {"method": "r²SCAN+rVV10", "program": "dft", "energy_above_hull_meV_per_atom": 34, "magnetic_order": "none"}, "notes_on_the_results": {"notes": ["A separate calculation of its harmonic spectrum, by frozen waves, found no imaginary mode at its own wavevectors.", "The remaining notes are on the crystal's structure and ground state.", "In r²SCAN+rVV10, a gap as narrow as this crystal's is often half the real one, or less."]}, "run_times": {"this_property": ["r²SCAN+rVV10 relaxation in a fixed cell, 9 runs (4 atoms, 336 k-points): from 5 s (1 step) to 15 s (5 steps) on 16 vCPUs (AMD EPYC), summing to 87 s.", "r²SCAN+rVV10 finite-difference Γ-point phonons with their ground state, 4 runs (4 atoms): from 44 s (336 k-points) to 2.6 min (1,260 k-points) on 16 vCPUs (AMD EPYC), summing to 7.7 min.", "Together these used 2.4 vCPU-hours."]}}